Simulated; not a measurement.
{"title": "Rh dissolved in Hf", "series": ["Guests in Hf, between the sites", "Guests in Hf, on the host's site", "Rh in elemental metals, between the sites", "Rh in elemental metals, on the host's site"], "method": "Plane-wave PAW DFT in our DFT code, in a neutral periodic cell of the ideal crystal, of fixed size, at 0 K, with no zero-point energy or spin–orbit coupling. The learned potential PET-MAD-S 1.6 proposed starting structures, and gives none of the values. r²SCAN relaxed them with quicker settings: a 2×2×2 k-mesh, a smearing of 0.2 eV, coarser grids, larger cores for a host's late metals, and plane waves that fade out around 390 eV. r²SCAN's energies are single points at those structures, on a 5×5×5 mesh (interpolated from a coarser one) with that cutoff at 450 eV and a search for lower electronic and magnetic states, and are extrapolated from a smearing of 0.1 eV to none. PBEsol, RPBE and optB86b-vdW gave single points on the coarse mesh, with spin only where r²SCAN has moments and with those structures stretched to each one's own lattice, and take r²SCAN's correction for the mesh.", "definitions": "A solution energy is that of putting one guest atom in the crystal, and is positive where that costs energy. The guest comes from face-centred cubic Rh. A removed host atom joins the host. A relaxation volume is by how much the defect would swell the crystal at a fixed shape (which the bulk modulus also assumes), from the cell's pressure. The strain energy is roughly what that swelling would take off the solution energy, and hasn't been taken off. A route's highest saddle includes the making of any vacancy, and so is its activation energy in equilibrium, along its easiest direction. Routes and sites that aren't listed aren't compared, and may be lower.", "known_errors": "These solution energies haven't been checked against measurements. Fast diffusers' activation energies in Ti and Zr were on average 24% off the measured ones. That misses our mark for the values. In metals, solutes' activation energies by vacancies were on average 6% off the measured ones, and their differences 74%. That misses our mark for the differences. In tests, a final mesh 1.6 times as dense moved 9 solution energies by 0.03 eV on average (0.9% of their size, and 0.06 eV at most). Cells of twice the size moved 15 solution energies by 0.05 eV on average (1.4% of their size, and 0.19 eV at most). VASP in our DFT code's place moved 9 solution energies by 0.01 eV on average (0.3% of their size, and 0.03 eV at most).", "host": {"name": "Hf", "structure": "hexagonal close-packed", "space_group": "P6_3/mmc (194)", "r²SCAN lattice constants, Å": [3.199, 3.199, 5.047], "r²SCAN bulk modulus, GPa": 110, "supercell": "96 sites, at least 12.79 Å from their images"}, "sites": {"on the Hf site": {"solution energy, eV": {"r²SCAN": -0.49, "PBEsol": -0.48, "RPBE": -0.52, "optB86b-vdW": -0.52}, "agreement": "r²SCAN, PBEsol, RPBE and optB86b-vdW put it from -0.52 to -0.48 eV, a spread of 8% of r²SCAN's value.", "in r²SCAN": {"guest's nearest atoms' distances, Å": {"Hf": [2.64, 2.64, 2.96, 2.96, 2.97, 2.97, 3.25, 3.25]}, "guest's moment, μB": 0.0, "relaxation volume, Å³": -8.0, "those distances in the perfect crystal, Å": {"Hf": [3.13, 3.13, 3.13, 3.13, 3.13, 3.13, 3.2, 3.2, 3.2, 3.2, 3.2, 3.2]}, "guest's distance from the site, Å": 0.7, "largest move of a host atom, Å": 0.13, "strain energy of the fixed cell, eV": 0.01, "atoms around the guest (x y z from it, Å)": "Hf 1.04 2.42 0.00; Hf 2.62 -0.32 0.00; Hf -0.62 1.47 -2.50; Hf -0.62 1.47 2.50; Hf 0.97 -1.28 -2.50; Hf 0.97 -1.28 2.50; Hf 0.94 -3.11 0.00; Hf -2.23 2.37 0.00; Hf -2.13 -1.23 -2.43; Hf -2.13 -1.23 2.43"}}, "added, as an interstitial": {"solution energy, eV": {"r²SCAN": 1.11, "PBEsol": 1.22, "RPBE": 1.1, "optB86b-vdW": 1.19}, "agreement": "r²SCAN, PBEsol, RPBE and optB86b-vdW put it from 1.10 to 1.22 eV, a spread of 11% of r²SCAN's value.", "in r²SCAN": {"form": "The guest lies off the sites, 1.75 Å from the nearest. Empty or shared site: Hf (1.7 Å from the guest). An atom of Hf lies off the sites, 2.45 Å from the guest.", "guest's nearest atoms' distances, Å": {"Hf": [2.45, 2.5, 2.51, 2.54, 2.55, 2.79]}, "guest's moment, μB": 0.0, "relaxation volume, Å³": 21.6, "atoms around the guest (x y z from it, Å)": "Hf -1.66 -0.90 -1.56; Hf 0.49 -1.70 1.77; Hf -1.25 1.29 1.76; Hf 2.15 -0.67 -1.18; Hf 0.46 2.21 -1.17; Hf 2.01 1.18 1.53; Hf -2.67 -1.53 1.33; Hf 0.34 -3.33 -0.96", "strain energy of the fixed cell, eV": 0.07}}}, "compared": {"lowest of these sites": {"r²SCAN": "Hf site", "PBEsol": "Hf site", "RPBE": "Hf site", "optB86b-vdW": "Hf site"}, "each route's highest saddle over the guest on its lowest site, eV": {"as an interstitial": {"r²SCAN": 1.71, "PBEsol": 1.83, "RPBE": 1.8, "optB86b-vdW": 1.87}, "by vacancies": {"r²SCAN": 3.18, "PBEsol": 3.02, "RPBE": 2.81, "optB86b-vdW": 2.94}}, "lowest of these routes": {"r²SCAN": "as an interstitial", "PBEsol": "as an interstitial", "RPBE": "as an interstitial", "optB86b-vdW": "as an interstitial"}}, "run_times": ["r²SCAN relaxation of the perfect supercell, in our DFT code (96 atoms): 105 s on 16 vCPUs (AMD EPYC).", "r²SCAN single points at the full cutoff, on the fine mesh with a search for lower electronic states, and on the coarse mesh, in our DFT code (96 atoms): 726 s on 32 vCPUs (AMD EPYC).", "single points in PBEsol, RPBE, optB86b-vdW, in our DFT code (96 atoms): 351 s on 8 vCPUs (AMD EPYC).", "relaxations of a reference crystal or molecule in each functional, in our DFT code, 4 runs (1 to 2 atoms): 6 to 24 s each on 8 vCPUs (AMD EPYC).", "a search for single sites' forms with the learned potential PET-MAD-S 1.6, which only proposes structures (96 atoms): 68 s on 4 vCPUs (AMD EPYC).", "r²SCAN relaxations of one site, in our DFT code (96 atoms): 804 s on 8 vCPUs (AMD EPYC 9755).", "r²SCAN single points at the full cutoff, on the fine mesh with a search for lower electronic states, and on the coarse mesh, in our DFT code, 6 runs (96 to 97 atoms): 56 to 71 s each on one H100.", "single points in PBEsol, RPBE, optB86b-vdW, in our DFT code, 2 runs (96 to 97 atoms): 18 to 49 s each on one H100.", "a search for forms and paths with the learned potential PET-MAD-S 1.6, which only proposes structures (97 atoms): 374 s on 8 vCPUs (AMD EPYC).", "a stretch of the search for the lowest path, which is many r²SCAN relaxations and elastic bands, in our DFT code (97 atoms): 1,321 s on one H100."]}